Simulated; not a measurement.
{"formula": "Cs4PCl", "space_group": "R-3m", "property": "electric field gradients and quadrupole couplings", "method": {"name": "r²SCAN+rVV10", "program": "dft", "known_error": "In our tests on 74 crystals, 83 quadrupole couplings of various elements lay typically 10% from the measured ones, and within 25% four times in five, though small ones can be far off."}, "notes": ["The gradients are for atoms at rest. Vzz is the tensor's principal value of largest size. A coupling is the size of eQVzz/h, for the isotope's tabulated quadrupole moment Q (Stone, IAEA, INDC(NDS)-0833, 2021). A site's number counts its element's sites in the structure's order."], "caution": "The crystal's structure or ground state is in some doubt; see the notes after the results.", "values": {"sites": {"Cs1": {"Vzz_1e21_V_per_m2": -4.95, "asymmetry": 0.0, "isotope": "133Cs", "quadrupole_coupling_size_MHz": 0.411, "highest_NQR_line_MHz": 0.088}, "Cs2": {"Vzz_1e21_V_per_m2": 8.07, "asymmetry": 0.0, "isotope": "133Cs", "quadrupole_coupling_size_MHz": 0.669, "highest_NQR_line_MHz": 0.143}, "P": {"Vzz_1e21_V_per_m2": 0.84, "asymmetry": 0.0}, "Cl": {"Vzz_1e21_V_per_m2": -1.2, "asymmetry": 0.0, "Vzz_axis": "along c (towards a neighbouring Cs)", "isotope": "35Cl", "quadrupole_coupling_size_MHz": 2.37, "highest_NQR_line_MHz": 1.19}}}, "structure": {"cell": {"a": 6.038, "c": 26.945}, "sites": [["Cs", "6c", 0, 0, 0.1225], ["Cs", "6c", 0, 0, 0.3672], ["P", "3a", 0, 0, 0], ["Cl", "3b", 0, 0, 0.5]], "relaxed_in": "r²SCAN+rVV10", "starting_structure": "a calculated one from the Alexandria database"}, "ground_state": {"method": "r²SCAN+rVV10", "program": "dft", "energy_above_hull_meV_per_atom": 58, "magnetic_order": "none"}, "notes_on_the_results": {"notes": ["By Löwdin's projections, Cl's p orbital along the axis of Vzz holds 1.84 electrons, and the two across it 1.83 each on average. These counts move charge from anions to cations, so they compare only between sites with like neighbours, and to about 0.03 electron. In our tests an imbalance of under 0.2 electron followed the gradient poorly.", "The remaining notes are on the crystal's structure and ground state.", "The crystal's relaxation began in space group C2/m with 6 atoms in the primitive cell, and ended within 0.03 Å of the higher symmetry of space group R-3m.", "In r²SCAN+rVV10, a gap as narrow as this crystal's is often half the real one, or less."]}, "run_times": {"this_property": ["r²SCAN+rVV10 single point with electric field gradients (6 atoms, 144 k-points): 28 s on 4 vCPUs (Intel Xeon).", "r²SCAN+rVV10 single point (6 atoms, 144 k-points): 27 s on 4 vCPUs (Intel Xeon).", "Together these used 3.7 vCPU-minutes."]}}